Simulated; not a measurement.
{"material": "Au(111) on ZnF₂(100) (rutile structure)", "family": "metal films on oxides and halides", "design": {"metal": "Au(111)", "substrate": "ZnF2(100)"}, "interface": "Au(111) on ZnF₂(100) (rutile structure)", "metal_structure": "fcc", "model": "A clean film on a clean face, at 0 K. It is strained to a common cell with at least six of its atoms to a layer, and never to a smaller one or a multiple of that, even where the two lattices match, so it usually meets the face at many different sites. The work of adhesion is the work to part them, or twice the metal's surface energy if that is less. The contact angle follows from it by the Young–Dupré equation.", "method": "r²SCAN+rVV10 with PAW at 450 eV, in the DFT code. The learned potential PET-MAD searched for the face's reconstruction and the film's placing, and DFT relaxed the lowest that it found, with the ceramic's lower half held and the film's outer layers rigid. There is no dipole correction. Each material's crystal and surface energy, and an insulator's band edges, were calculated once beforehand, and aren't among this design's timed runs.", "check_against_measurements": {"summary": "The work of adhesion was compared with published wetting, mostly read at second hand (Harding 1970, Ogino 1973, Li 1992, Gladkikh 2015, and others). Nearly all is of liquid drops, whose works were divided by 0.78, the median ratio of the liquids' measured tensions to the calculated surface energies. On 46 pairs, changes were 0.73 J/m² off, against 0.84 for predicting none, but changes of substrate alone were no better than predicting none, and Fe, Co and Ni on silica came out about 1 J/m² too low. So the least change is supported only for a change of metal. A single contact angle, fitted to all pairs, does better, at 0.60. Pairs that reacted in the laboratory were left out, though some are allowed here, such as Ti on MgO. The angle was not scored, and the height and the barrier are unchecked. Three pairs that were found later, on Y₂O₃ and BaTiO₃, were missed by 0.4 to 0.6 J/m², and leave those figures nearly as they are. Only 16 of the listed crystals were compared, so the rest are unchecked, as are films of Sb, Bi and compounds.", "properties": {"work of adhesion": {"bar": "missed, with an error in a change of 0.73 J/m² where at most 0.45 was allowed, and 73% of signs right where 80% were needed", "least_change_taken_as_resolved": "0.8 J/m²"}}, "failed": {"a work of adhesion's change between two substrates": "an error in a change of 0.68 J/m², against a bar of 0.45 and 0.60 for predicting no change"}}, "work_of_adhesion_J_per_m2": 0.39, "work_to_part_J_per_m2": 0.39, "work_to_part_before_sides_relax_J_per_m2": 0.42, "work_to_part_by_PET_MAD_J_per_m2": 0.17, "given_back_as_sides_relax_J_per_m2": {"film": 0.0, "ceramic": 0.03}, "contact_angle_degrees": 133, "metal_surface_energy_J_per_m2": 1.22, "ceramic_surface_energy_mean_of_both_faces_J_per_m2": 0.8, "first_layer_above_highest_ceramic_atom_angstrom": 2.58, "first_layer_to_nearest_ceramic_atom": {"Au–F": {"least_angstrom": 2.64, "mean_angstrom": 3.04, "film_atoms": 10, "film_atoms_near_the_least": 4, "near_means_within_angstrom": 0.35}, "Au–Zn": {"least_angstrom": 3.45, "mean_angstrom": 3.83, "film_atoms": 10, "film_atoms_near_the_least": 5, "near_means_within_angstrom": 0.35}}, "in_the_top_angstrom_of_a_cell_of_the_bare_face": "1 F and 1 Zn", "area_angstrom2": 73.0, "film_principal_strains": [0.0205, -0.0172], "angle_as_laid_between_film_shortest_in_plane_bond_and_face_shortest_repeat_degrees": 18.5, "k_mesh": [4, 3, 1], "electron_barrier_with_HSE06_edges_eV": 1.1, "ceramic_HSE06_gap_on_its_mesh_eV": 6.19, "barrier_range_over_the_middle_atoms_eV": 0.09, "barrier_definition": "The bulk's HSE06 conduction edge, lined up on the electrostatic potential at the slab's middle atoms, less the slab's r²SCAN+rVV10 Fermi level. The range is the span of those atoms' line-ups. That span is between single sites of a thin, relaxed slab, and isn't the mean's error. In 173 test designs the innermost atoms alone moved the mean by at most about 0.25 eV.", "bulk_HSE06_and_r2SCAN_edges_seconds_on_16_CPUs": 20, "crystals": ["ZnF₂ is indexed in P42/mnm, with a = 4.683 Å, c = 3.118 Å, as DFT relaxed it. It started from the Crystallography Open Database's entry 2103615, which PET-MAD relaxed first."], "structure_relaxed_by_PET_MAD": {"cell_angstrom": [[-4.683, -6.237, 0.0], [9.366, -3.118, 0.0], [0.0, 0.0, 30.056]], "elements": ["F", "F", "F", "F", "F", "Zn", "Zn", "Zn", "Zn", "Zn", "F", "F", "F", "F", "F", "F", "F", "F", "F", "F", "Zn", "Zn", "Zn", "Zn", "Zn", "F", "F", "F", "F", "F", "F", "F", "F", "F", "F", "Zn", "Zn", "Zn", "Zn", "Zn", "F", "F", "F", "F", "F", "F", "F", "F", "F", "F", "Zn", "Zn", "Zn", "Zn", "Zn", "F", "F", "F", "F", "F", "Au", "Au", "Au", "Au", "Au", "Au", "Au", "Au", "Au", "Au", "Au", "Au", "Au", "Au", "Au", "Au", "Au", "Au", "Au", "Au", "Au", "Au", "Au", "Au", "Au", "Au", "Au", "Au", "Au", "Au", "Au", "Au", "Au", "Au", "Au", "Au", "Au", "Au", "Au", "Au"], "positions_angstrom": [[1.719, -6.24, 5.5], [-2.964, -6.24, 5.5], [1.719, -3.122, 5.5], [6.402, -6.24, 5.5], [6.402, -3.122, 5.5], [2.293, -4.681, 6.48], [-2.39, -4.681, 6.48], [2.293, -1.563, 6.48], [6.976, -4.681, 6.48], [2.293, -7.799, 6.48], [3.378, -6.238, 7.346], [-1.305, -6.238, 7.346], [3.378, -3.12, 7.346], [-1.305, -3.12, 7.346], [8.061, -3.12, 7.346], [0.972, -4.678, 7.964], [5.655, -7.797, 7.964], [0.972, -1.56, 7.964], [5.655, -4.678, 7.964], [0.972, -7.797, 7.964], [4.681, -6.237, 8.852], [-0.002, -6.237, 8.852], [4.681, -3.119, 8.852], [-0.002, -3.119, 8.852], [9.364, -3.119, 8.852], [3.76, -4.678, 9.776], [-0.923, -4.678, 9.776], [3.76, -1.559, 9.776], [-0.923, -1.559, 9.776], [3.76, -7.796, 9.776], [1.382, -6.234, 10.36], [-3.302, -6.238, 10.359], [1.383, -3.118, 10.359], [6.066, -6.237, 10.356], [6.066, -3.116, 10.356], [2.356, -4.675, 11.203], [-2.327, -4.677, 11.198], [2.357, -1.56, 11.201], [7.039, -4.675, 11.195], [2.356, -7.793, 11.2], [3.34, -6.234, 12.118], [-1.346, -6.238, 12.114], [3.339, -3.118, 12.119], [-1.347, -3.116, 12.114], [8.021, -3.116, 12.115], [1.076, -4.676, 12.779], [5.755, -7.795, 12.768], [1.073, -1.562, 12.773], [5.76, -4.673, 12.766], [1.081, -7.792, 12.775], [4.688, -6.234, 13.563], [-0.006, -6.236, 13.57], [4.688, -3.116, 13.569], [-0.01, -3.119, 13.572], [9.367, -3.12, 13.563], [4.088, -4.682, 14.609], [-0.65, -4.677, 14.585], [4.061, -1.564, 14.595], [-0.624, -1.553, 14.599], [4.069, -7.796, 14.598], [1.33, -8.352, 17.322], [2.263, -5.549, 17.33], [-1.487, -8.977, 17.338], [4.143, -7.729, 17.326], [0.401, -11.153, 17.328], [6.018, -9.909, 17.329], [6.949, -7.108, 17.327], [3.2, -10.543, 17.32], [8.828, -9.285, 17.339], [5.087, -12.716, 17.33], [0.092, -9.505, 19.776], [1.03, -6.7, 19.779], [-2.716, -10.128, 19.78], [2.903, -8.882, 19.764], [3.838, -6.077, 19.769], [4.773, -11.064, 19.775], [5.708, -8.257, 19.772], [1.965, -11.685, 19.768], [7.584, -10.437, 19.781], [8.519, -7.632, 19.779], [-1.148, -10.657, 22.189], [-0.211, -7.851, 22.189], [0.726, -5.044, 22.189], [1.662, -10.034, 22.189], [2.599, -7.227, 22.189], [3.535, -12.217, 22.189], [4.472, -9.41, 22.189], [5.409, -6.604, 22.189], [6.345, -11.593, 22.189], [7.282, -8.786, 22.189], [1.35, -8.371, 24.556], [2.287, -5.564, 24.556], [-1.46, -8.994, 24.556], [4.16, -7.747, 24.556], [0.414, -11.177, 24.556], [6.033, -9.93, 24.556], [6.97, -7.123, 24.556], [3.223, -10.554, 24.556], [8.843, -9.306, 24.556], [5.096, -12.736, 24.556]]}, "structure_relaxed_by_DFT": {"cell_angstrom": [[-4.683, -6.237, 0.0], [9.366, -3.118, 0.0], [0.0, 0.0, 30.056]], "elements": ["F", "F", "F", "F", "F", "Zn", "Zn", "Zn", "Zn", "Zn", "F", "F", "F", "F", "F", "F", "F", "F", "F", "F", "Zn", "Zn", "Zn", "Zn", "Zn", "F", "F", "F", "F", "F", "F", "F", "F", "F", "F", "Zn", "Zn", "Zn", "Zn", "Zn", "F", "F", "F", "F", "F", "F", "F", "F", "F", "F", "Zn", "Zn", "Zn", "Zn", "Zn", "F", "F", "F", "F", "F", "Au", "Au", "Au", "Au", "Au", "Au", "Au", "Au", "Au", "Au", "Au", "Au", "Au", "Au", "Au", "Au", "Au", "Au", "Au", "Au", "Au", "Au", "Au", "Au", "Au", "Au", "Au", "Au", "Au", "Au", "Au", "Au", "Au", "Au", "Au", "Au", "Au", "Au", "Au", "Au"], "positions_angstrom": [[1.719, -6.24, 5.5], [-2.964, -6.24, 5.5], [1.719, -3.122, 5.5], [6.402, -6.24, 5.5], [6.402, -3.122, 5.5], [2.293, -4.681, 6.48], [-2.39, -4.681, 6.48], [2.293, -1.563, 6.48], [6.976, -4.681, 6.48], [2.293, -7.799, 6.48], [3.378, -6.238, 7.346], [-1.305, -6.238, 7.346], [3.378, -3.12, 7.346], [-1.305, -3.12, 7.346], [8.061, -3.12, 7.346], [0.972, -4.678, 7.964], [5.655, -7.797, 7.964], [0.972, -1.56, 7.964], [5.655, -4.678, 7.964], [0.972, -7.797, 7.964], [4.681, -6.237, 8.852], [-0.002, -6.237, 8.852], [4.681, -3.119, 8.852], [-0.002, -3.119, 8.852], [9.364, -3.119, 8.852], [3.76, -4.678, 9.776], [-0.923, -4.678, 9.776], [3.76, -1.559, 9.776], [-0.923, -1.559, 9.776], [3.76, -7.796, 9.776], [1.382, -6.235, 10.335], [-3.3, -6.238, 10.337], [1.382, -3.118, 10.336], [6.07, -6.237, 10.334], [6.069, -3.119, 10.333], [2.343, -4.676, 11.223], [-2.328, -4.676, 11.218], [2.346, -1.561, 11.223], [7.038, -4.677, 11.22], [2.345, -7.796, 11.217], [3.356, -6.235, 12.047], [-1.326, -6.239, 12.048], [3.358, -3.12, 12.051], [-1.319, -3.116, 12.054], [8.046, -3.112, 12.048], [1.088, -4.678, 12.802], [5.778, -7.792, 12.785], [1.092, -1.565, 12.804], [5.777, -4.671, 12.783], [1.091, -7.793, 12.791], [4.659, -6.228, 13.551], [-0.04, -6.234, 13.574], [4.652, -3.113, 13.57], [-0.042, -3.116, 13.596], [9.345, -3.115, 13.562], [3.909, -4.679, 14.453], [-0.821, -4.678, 14.443], [3.889, -1.56, 14.449], [-0.818, -1.538, 14.439], [3.909, -7.786, 14.447], [1.318, -8.358, 17.009], [2.24, -5.556, 17.017], [-1.497, -8.989, 17.041], [4.139, -7.725, 17.072], [0.404, -11.157, 17.04], [6.016, -9.905, 16.997], [6.943, -7.11, 17.016], [3.192, -10.542, 17.046], [8.825, -9.289, 17.047], [5.093, -12.704, 17.008], [0.094, -9.502, 19.417], [1.034, -6.703, 19.421], [-2.714, -10.131, 19.42], [2.905, -8.885, 19.414], [3.84, -6.069, 19.414], [4.784, -11.064, 19.412], [5.72, -8.264, 19.416], [1.972, -11.694, 19.417], [7.588, -10.436, 19.418], [8.53, -7.626, 19.412], [-1.148, -10.655, 21.771], [-0.212, -7.849, 21.771], [0.725, -5.042, 21.771], [1.662, -10.032, 21.771], [2.598, -7.225, 21.771], [3.535, -12.214, 21.771], [4.471, -9.408, 21.771], [5.408, -6.601, 21.771], [6.344, -11.591, 21.771], [7.281, -8.784, 21.771], [1.349, -8.368, 24.138], [2.286, -5.562, 24.138], [-1.46, -8.992, 24.138], [4.159, -7.745, 24.138], [0.413, -11.175, 24.138], [6.032, -9.928, 24.138], [6.969, -7.121, 24.138], [3.222, -10.551, 24.138], [8.842, -9.304, 24.138], [5.096, -12.734, 24.138]]}, "run_times": ["search of a film's placings with PET-MAD (100 atoms): 50 s on 16 vCPUs (AMD EPYC).", "r²SCAN+rVV10 relaxation of a slab, 5 runs (40 to 100 atoms): 34 to 448 s each on 16 vCPUs (AMD EPYC).", "r²SCAN+rVV10 levels of a slab (100 atoms): 92 s on 16 vCPUs (AMD EPYC)."]}